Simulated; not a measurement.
{"formula": "Cs2CaAt2Cl2", "space_group": "I4/mmm", "property": "spin–orbit splittings at the band edges", "method": {"name": "r²SCAN with spin–orbit coupling", "program": "dft", "known_error": "In our tests on 11 semiconductors with no atom heavier than tellurium, r²SCAN's split-off energies were typically 5% under the measured ones (in Carrier and Wei, arXiv:cond-mat/0403409), while its gaps are usually too narrow, and its spin splittings have had only one test against measurement (Sakano et al., arXiv:1205.3005)."}, "notes": ["The bands, and so the gap, were made self-consistent with spin–orbit coupling, with no atom moved.", "The crystal has an inversion, which with time reversal keeps every level twofold, so no band's spins are split.", "The remaining notes are on the crystal's structure and ground state.", "Nearly all the compounds of At from which the hull is built are copies of like elements' compounds, so a missing competing phase is likelier than usual.", "Spin–orbit coupling, left out unless a result names it, is strong in At. In our r²SCAN tests it raised four astatides' formation energies by 0.2 eV per At atom, lowered KAtF₄'s by as much, and narrowed the astatides' gaps by up to 0.9 eV.", "The gap in r²SCAN+rVV10 is typically 20 to 30% too narrow, by our tests.", "With spin–orbit coupling a gap in r²SCAN+rVV10 is usually too narrow, so it needn't be nearer the real one than the gap without."], "values": {"r²SCAN_gap_without_the_coupling_eV": 4.32, "r²SCAN_gap_with_the_coupling_eV": 3.5, "valence_top_at": "Γ", "conduction_bottom_at": "Γ", "valence_spin_splitting_meV": 0, "valence_spin_splitting_coefficient_α_eV_Å": 0, "conduction_spin_splitting_meV": 0, "conduction_spin_splitting_coefficient_α_eV_Å": 0}, "structure": {"cell": {"a": 5.464, "c": 19.151}, "sites": [["Cs", "4e", 0, 0, 0.3718], ["Ca", "2a", 0, 0, 0], ["At", "4e", 0, 0, 0.1679], ["Cl", "4c", 0, 0.5, 0]], "relaxed_in": "r²SCAN+rVV10", "starting_structure": "a guess, made by putting other elements into another crystal's structure, with its cell estimated from like compounds, by learned potentials and a fit to DFT's volumes"}, "ground_state": {"method": "r²SCAN+rVV10", "program": "dft", "energy_above_hull_meV_per_atom": 0, "magnetic_order": "none"}, "notes_on_the_results": {"notes": ["Without the coupling, neither edge is a threefold level that lies clear of the other bands, so no split-off energy is given."]}, "run_times": {"this_property": ["r²SCAN single point, 2 runs (7 atoms): 9 s (36 k-points) and 23 s (147 k-points) on 4 vCPUs (Intel Xeon).", "r²SCAN single point with band energies, 2 runs (7 atoms, 36 k-points): 11 s (bands at 3 k-points) and 36 s (bands at 49 k-points) on 4 vCPUs (Intel Xeon).", "r²SCAN+SOC single point with band energies (7 atoms, 36 k-points, with a search for the band edges over many further k-points): 57 s on 16 vCPUs (Intel Xeon).", "Together these used 20 vCPU-minutes."]}}